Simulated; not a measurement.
{"formula": "MgZnO2", "space_group": "Pmc2_1", "property": "a dopant's or impurity's charge states, levels and formation energy", "of": {"defect": "Ta on Mg's site"}, "series": ["Guests on Mg's site in MgZnO2 (Pmc2_1)", "Ta on Mg's site in different crystals"], "results": {"r²SCAN": {"method": {"name": "r²SCAN supercell at one k-point, searched from several starting structures in PBEsol, corrected for its size, and set against HSE06's band edges, with the energies of the states that are stable or nearly so from a larger supercell of 160 atoms", "program": "VASP 6.6.1 for the supercells and the alignment of the band edges, and our DFT code for the host's permittivities, gap in HSE06 and competing phases, with our own scripts for the search, the relaxations and the size correction", "known_error": "As it's run here, against 33 measured levels of 4d and 5d metals on a site (21 in Si or Ge), this method was 0.18 eV off on average, or 14% of the gap (35% at worst), and mostly too high, where guessing mid-gap is 26% off. Any that it didn't find in the gap (5) count as at its edge. That passed our mark. The tests of the method as it's run here weren't blind: the calculation, and our rules for which values count, were refined after results on those cases had been seen, though nothing was fitted to them. Formation energies were checked only for 8 interstitial 3d metals in Si, and were 0.43 eV (16%) from measured ones on average, and mostly too low.", "formation_energies": "They are VASP's, all lowered by 0.34 eV, which is our DFT code's difference from it on single points at a charge of +3, each with its own elements. That is because VASP's PAW files here are lighter. At a charge of +2 the shifted energy still lies about 0.10 eV below our DFT code's. The codes' difference can change with the guest's valence and bonds, so at another charge most of that shift may not apply."}, "values": {"host_band_gap_in_HSE06_eV": 3.87, "stable_charges": [3, 2], "further_charges_may_be_stable": true, "transition_levels": [{"charges": "+3/+2", "above_valence_band_eV": null, "below_conduction_band_eV": null}], "formation_energy_with_fermi_level_at_valence_band_top_eV": {"+3": -5.95, "+2": null}, "formation_energy_with_fermi_level_in_mid_gap_eV": -0.15, "growth_for_these_energies": {"favours_the_defect": "most", "chemical_potentials_from_elements_at_0_K_eV": {"Ta": -3.13, "Mg": -2.66}, "in_equilibrium_with": ["the phases into which the crystal would decompose, in its place", "elemental Zn", "solid ZnO from the Materials Project", "solid MgO from the Materials Project", "solid Mg₄Ta₂O₉ from the Materials Project"]}, "unpaired_electrons": {"+3": 0, "+2": 1}}, "bader_charges": {"method": "Bader's partition of r²SCAN's density in our DFT code, on VASP's structures and spins, in units of e. They are usually much smaller than formal charges.", "by_the_cell's_charge": {"+3": {"guest": 2.86, "atom_that_it_replaces": 1.74, "nearest_neighbours": [{"element": "O", "count": 4, "mean_charge": -1.3, "in_the_perfect_crystal": -1.5}]}}}, "second_code": {"method": "Our DFT code repeated the stable states in r²SCAN as single points on VASP's structures and spins, with its own PAW files and its own energies of the elements. It then searched each for a lower electronic state, with the spin free and the atoms held. The structures, the band edges, any change in a larger supercell and any hydrogen-like estimate are taken from the first calculation, so those aren't checked. For a localised carrier only the closed shell at its structure was repeated, since its energy is taken from that.", "formation_energy_from_the_elements_in_mid_gap": {"dft_eV": -0.61, "difference_as_percent": -124.2}, "search_by_charge": {"+3": "It found no state more than 0.05 eV lower."}}}, "HSE06": {"method": {"name": "HSE06 supercell at one k-point, with the atoms relaxed from where r²SCAN left them after a search in PBEsol, and corrected for its size, with r²SCAN's changes of energy in a larger supercell of 160 atoms", "program": "Our DFT code, after the semilocal runs in VASP 6.6.1, with our own scripts for the search, the relaxations and the size correction", "known_error": "As it's run here, against 33 measured levels of 4d and 5d metals on a site (21 in Si or Ge), this method was 0.12 eV off on average, or 10% of the gap (32% at worst), and mostly too high, where guessing mid-gap is 26% off. Any that it didn't find in the gap (6) count as at its edge. That passed our mark. The tests of the method as it's run here weren't blind: the calculation, and our rules for which values count, were refined after results on those cases had been seen, though nothing was fitted to them."}, "values": {"host_band_gap_eV": 3.87, "stable_charges": null, "transition_levels": [{"charges": "+3/+2", "above_valence_band_eV": 3.13, "below_conduction_band_eV": 0.74}, {"charges": "+2/+1", "above_valence_band_eV": null, "below_conduction_band_eV": null}, {"charges": "+1/0", "above_valence_band_eV": null, "below_conduction_band_eV": null}], "capture_of_a_carrier": {"charge_before": 2, "captures": "hole", "zero_phonon_line_eV": 3.13, "relaxation_energy_eV": 1.25, "mean_phonon_energy_meV": 72, "huang_rhys_factor": 17.4, "classical_barrier_to_nonradiative_capture_eV": 0.71, "emission_peak_if_radiative_eV": 1.88, "emission_width_at_300_K_eV": 0.75}}}, "DD-RSH-CAM": {"method": {"name": "DD-RSH-CAM supercell at one k-point, with the atoms relaxed from where r²SCAN left them after a search in PBEsol, and corrected for its size, with r²SCAN's changes of energy in a larger supercell of 160 atoms", "program": "Our DFT code, after the semilocal runs in VASP 6.6.1, with our own scripts for the search, the relaxations and the size correction", "known_error": "As it's run here, against 31 measured levels of 4d and 5d metals on a site (21 in Si or Ge), this method was 0.17 eV off on average, or 13% of the gap (32% at worst), and mostly too high, where guessing mid-gap is 25% off. Any that it didn't find in the gap (6) count as at its edge. That passed our mark. It gave no value for 2 more. The tests of the method as it's run here weren't blind: the calculation, and our rules for which values count, were refined after results on those cases had been seen, though nothing was fitted to them."}, "values": {"host_band_gap_eV": 5.73, "stable_charges": null, "transition_levels": [{"charges": "+3/+2", "above_valence_band_eV": 4.33, "below_conduction_band_eV": 1.41}, {"charges": "+2/+1", "above_valence_band_eV": null, "below_conduction_band_eV": null}, {"charges": "+1/0", "above_valence_band_eV": null, "below_conduction_band_eV": null}], "capture_of_a_carrier": {"charge_before": 2, "captures": "hole", "zero_phonon_line_eV": 4.33, "relaxation_energy_eV": 1.43, "mean_phonon_energy_meV": 78, "huang_rhys_factor": 18.2, "classical_barrier_to_nonradiative_capture_eV": 1.47, "emission_peak_if_radiative_eV": 2.9, "emission_width_at_300_K_eV": 0.83}}}}, "formation_energy_from_the_elements_in_mid_gap": {"about": "The guest comes from its element at 0 K, and any atom that it replaces returns to its own, so no compound limits their chemical potentials. The Fermi level is in the middle of HSE06's gap, and each method has its own lowest charge there. The elements have r²SCAN's structures and magnetic orders in each method, but for weak moments and moves worth under 0.05 eV, and any change that r²SCAN found in a larger supercell is added in each. Unless it's noted otherwise, the r²SCAN and rev-vdW-DF2 values are VASP's, shifted by our DFT code's difference from it on single points in r²SCAN. The HSE06 value comes from the same code and supercells as its levels, with no dispersion forces. The rev-vdW-DF2 value comes from single points in VASP on r²SCAN's structures and spins, at each charge within 0.5 eV of the lowest in r²SCAN. HSE06's and rev-vdW-DF2's formation energies haven't been checked against measurements. HSE06's value rests on elemental Ta, and a hybrid is poorly suited to a metal with partly filled d bands. The shift of VASP's values is 0.34 eV downwards.", "r²SCAN": {"program": "VASP, shifted towards our DFT code", "charge": 3, "energy_eV": -0.61}, "HSE06": {"program": "our DFT code", "charge": 3, "energy_eV": -0.67, "by_charge_with_fermi_level_at_valence_band_top_eV": {"+3": -6.47, "+2": -3.35}}, "rev-vdW-DF2": {"program": "VASP, shifted towards our DFT code", "charge": 3, "energy_eV": -0.38}, "agreement": {"on_the_sign": "they agree", "spread_eV": 0.29, "spread_as_percent_of_the_mean_size": 52}}, "explaining_quantities": {"about": "These are for the first supercell, and the charges that came out stable, except those whose energy is only an estimate. Each functional relaxes from the last one's structure, and stops once it's predicted to gain under 8 meV more (16 in r²SCAN, after its first step), so distances may be a few hundredths of an Å off its own minimum, or still the last one's. One k-point can split bonds that should be equal, by as much as 6% for a soft centre in a narrow gap, and so a splitting of that size doesn't show a real distortion. A guest's move off its site may be false too. Orbitals are Kohn–Sham ones at the supercell's one k-point, which misses the band edges, and count from that functional's own valence-band top with no correction for the cell's charge, so they aren't transition levels. The nearest atoms needn't all be bonded.", "host_band_edges_on_r²SCAN's_structure_with_the_mean_potentials_aligned": {"r²SCAN": {"valence_band_top_eV": 0.0, "conduction_band_bottom_eV": 2.66}, "HSE06": {"valence_band_top_eV": -0.92, "conduction_band_bottom_eV": 2.95}}, "host_static_permittivity_in_r²SCAN_principal_values": [6.5, 6.9, 7.7], "r²SCAN": {"moments_and_shares": "within VASP's atomic spheres", "nearest_atoms_of_the_replaced_atom_Å": {"O": [1.96, 1.96, 1.97, 1.97]}, "by_charge": {"+3": {"nearest_atoms_Å": {"O": [1.88, 1.88, 1.88, 1.89]}, "guest_off_its_site_Å": 0.07, "largest_move_of_a_host_atom_Å": 0.19, "the_cell's_moment_μB": 0, "highest_filled_orbital": {"eV": -0.22, "percent_on_the_guest": 0}, "lowest_empty_orbital": {"eV": 3.19, "percent_on_the_guest": 3}}, "+2": {"is_settled": false, "nearest_atoms_Å": {"O": [1.93, 1.93, 1.96, 1.98]}, "guest_off_its_site_Å": 0.12, "largest_move_of_a_host_atom_Å": 0.15, "percent_of_the_trapped_carrier_on_the_guest": 76}}}, "HSE06": {"moments_and_shares": "Hirshfeld's and Voronoi's, in our DFT code", "nearest_atoms_of_the_replaced_atom_Å": {"O": [1.96, 1.96, 1.97, 1.98]}, "by_charge": {"+3": {"is_settled": false, "nearest_atoms_Å": {"O": [1.86, 1.86, 1.87, 1.87]}, "guest_off_its_site_Å": 0.06, "largest_move_of_a_host_atom_Å": 0.18, "the_cell's_moment_μB": 0, "highest_filled_orbital": {"eV": -0.24, "percent_on_the_guest": 0}, "lowest_empty_orbital": {"eV": 4.42, "percent_on_the_guest": 2}}, "+2": {"is_settled": false, "nearest_atoms_Å": {"O": [1.92, 1.92, 1.93, 1.96]}, "guest_off_its_site_Å": 0.14, "largest_move_of_a_host_atom_Å": 0.19, "the_cell's_moment_μB": 1, "moment_on_the_guest_μB": 0.65, "highest_filled_orbital": {"eV": 3.5, "percent_on_the_guest": 54}, "lowest_empty_orbital": {"eV": 4.5, "percent_on_the_guest": 2}}}}, "DD-RSH-CAM": {"moments_and_shares": "Hirshfeld's and Voronoi's, in our DFT code", "nearest_atoms_of_the_replaced_atom_Å": {"O": [1.96, 1.96, 1.96, 1.97]}, "by_charge": {"+3": {"is_settled": false, "nearest_atoms_Å": {"O": [1.85, 1.85, 1.86, 1.87]}, "guest_off_its_site_Å": 0.06, "largest_move_of_a_host_atom_Å": 0.19, "the_cell's_moment_μB": 0, "highest_filled_orbital": {"eV": -0.29, "percent_on_the_guest": 0}, "lowest_empty_orbital": {"eV": 6.28, "percent_on_the_guest": 2}}, "+2": {"is_settled": false, "nearest_atoms_Å": {"O": [1.92, 1.92, 1.95, 1.97]}, "guest_off_its_site_Å": 0.14, "largest_move_of_a_host_atom_Å": 0.16, "the_cell's_moment_μB": 1, "moment_on_the_guest_μB": 0.73, "highest_filled_orbital": {"eV": 3.82, "percent_on_the_guest": 61}, "lowest_empty_orbital": {"eV": 6.38, "percent_on_the_guest": 2}}}}}, "structure": {"host": {"relaxed_in": "r²SCAN", "relaxed_by": "our DFT code", "cell": {"a": 3.265, "b": 5.614, "c": 5.153}, "sites": [["Mg", "2a", 0, 0.1706, 0], ["Zn", "2b", 0.5, 0.333, 0.5002], ["O", "2a", 0, 0.1638, 0.6163], ["O", "2b", 0.5, 0.3324, 0.1146]], "starting_structure": "an ordered model of a disordered alloy, made by putting other elements into a structure from the Materials Project or the Crystallography Open Database and relaxing it with the learned potential PET-OMat"}, "defect_in_r²SCAN": {"supercell_vectors_Å": [[-6.529, 5.614, 5.153], [-6.529, 5.614, -5.153], [-6.529, -5.614, 5.153]], "the_16_nearest_atoms_from_the_guest_by_charge_Å": {"+3": [["O", 0.01, -0.05, -1.88], ["O", 0.0, -1.8, 0.54], ["O", -1.59, 0.89, 0.49], ["O", 1.59, 0.88, 0.49], ["O", 0.0, -0.02, 2.95], ["Mg", 0.0, -1.96, 2.61], ["Zn", -1.69, 0.96, 2.67], ["Zn", 1.7, 0.96, 2.67], ["Mg", -3.35, 0.0, -0.08], ["Mg", 0.0, -1.97, -2.72], ["Mg", 3.36, 0.0, -0.08], ["Zn", -1.64, 2.95, -0.1], ["Zn", 1.65, 2.95, -0.1], ["Zn", -1.76, 1.0, -2.74], ["Zn", 1.76, 1.0, -2.74], ["Zn", -1.77, -2.91, -0.11]], "+2, not settled": [["O", -1.7, 0.83, 0.42], ["O", 1.7, 0.83, 0.42], ["O", 0.0, -1.88, 0.57], ["O", 0.0, 0.02, -1.98], ["O", 0.0, -0.05, 2.92], ["Zn", 1.7, 0.91, 2.55], ["Zn", -1.69, 0.91, 2.55], ["Mg", 0.0, -1.99, 2.56], ["Zn", 1.65, 2.85, -0.15], ["Zn", -1.65, 2.85, -0.14], ["Mg", 0.0, -1.91, -2.72], ["Zn", -1.7, -2.9, -0.14], ["Zn", 1.7, -2.91, -0.14], ["Mg", -3.37, -0.06, -0.16], ["Mg", 3.37, -0.06, -0.16], ["Zn", -1.71, 0.94, -2.76]]}}}, "notes": {"on all the methods": ["Charges from +3 to +1 were calculated, in a supercell of 64 atoms whose images lie 10.0 Å apart. There, at one mean-value k-point, away from Γ, VASP relaxed 16 defect structures with PBEsol, and then, with r²SCAN, the best at each charge that the defect held. A relaxation stops, often at its first step in the second functional, once it is predicted to gain under 4 meV more in the first or 8 meV in the second (16 after its first step), and that gain is counted. One that runs out of steps may have up to 50 meV left. The size correction (after Kumagai and Oba) uses a static permittivity of 6.5 to 7.7 by axis. Of the structures in PBEsol, 4 began from random distortions, at a charge of +3. Where PBEsol left other forms near the best there, the lowest few were relaxed in r²SCAN too. That stage found no clearly lower state that is counted.", "Only the nearest neighbours are listed, so longer bonds may be left out.", "Every value leaves out spin–orbit coupling, which in r²SCAN hardly changes the host's gap. It is strong in the 5d shell of Ta, so any level or spin that involves that shell is less sure.", "The host was relaxed with its symmetry kept. On a coarser k-mesh that both codes took, VASP's gap with the supercell's PAW files differs from our DFT code's in HSE06 by −0.040 eV (−1.0%), and in DD-RSH-CAM by −0.059 eV (−1.0%). The conduction-band bottom is set by our DFT code's gap, so depths below it from VASP's cells would change by as much against VASP's own.", "DD-RSH-CAM's share of exact exchange comes from the electronic permittivity in r²SCAN, and wasn't made self-consistent. Fitted to the screening in the random-phase approximation on r²SCAN's bands, its inverse range is 1.39 Å⁻¹.", "The search can still miss a lower structure. In 91 settled defects of a random sample, twelve further random starting structures at each charge that they held lowered the least energy at some Fermi level by over 0.1 eV in 11, in r²SCAN's first supercell. The median of those falls was 0.4 eV (17% of the gap), and the largest 1.9 eV. Counting unstable charges too, 27 of 424 states fell by over 0.1 eV. This record's values include no such further random structures.", "To scale any error here, 0.1 eV is 2.6% of this crystal's gap in HSE06. The tests and other runs of ours that the methods' notes cite mostly used earlier builds of the programs."], "on r²SCAN": ["Aligned by the mean electrostatic potential, HSE06's valence-band top lies 0.92 eV below r²SCAN's, and its conduction-band bottom 0.29 eV above r²SCAN's, whose gap is 2.66 eV with the supercell's settings. Unless it is said below, a deep level stays put while those edges move, so its depth changes by that edge's shift.", "With r²SCAN, VASP also relaxed the states that are stable or nearly so in a larger supercell, of 160 atoms whose images lie 13.1 Å apart, and corrected them likewise. That changed their energies by −0.13 eV at +3 and −0.10 eV at +2 with the electron trapped. The results include those changes, while the structures and the relaxation that follows a capture are the first cell's. Any other charge takes the change of the nearest one that was repeated without a trapped carrier. Counting from the valence-band top, the first cell alone gave (+3/+2) at 2.38 eV; (+2/+1) not settled; (+1/0) not settled. Not all of that is settled. A still larger cell might move the formation energy by up to as much again, either way.", "It isn't known whether the defect can turn negative.", "At a charge of +3, it has 4 O at 1.88 Å, where Mg had 4 O at 1.97 Å. At a charge of +2 the defect has the localised electron. 76% of its orbital is on one Ta. The Ta's 4 bonds to O, of 1.88 Å, lengthen by between 0.05 and 0.10 Å.", "These energies put the crystal 51 meV per atom above its competing phases of other formulas, so it is taken as level with them, which narrows the chemical potentials' range or fixes them.", "The following capture's numbers are only for information, and aren't settled, since the energy of one of its two charges isn't. At a charge of +2 the defect can capture a hole from the valence-band top, which frees 2.40 eV. The atoms then move, by 2.2 amu^½ Å in mass-weighted distance, and give 1.13 eV to phonons, so the emission peaks at 1.28 eV. Of that relaxation, 0.37 eV is the correction for the cell's size, mostly for the ions' polarisation beyond it. The motion and its forces are only those within the cell. By the forces that set off that motion, the phonons' mean energy is 75 meV, and so the Huang–Rhys factor is 15. That makes the band 0.68 eV wide at half its height in the cold, and 0.72 eV at 300 K. The two states' parabolas cross 0.36 eV up, which is the classical barrier to capture without light. Any error in HSE06's gap passes into these energies.", "Where Ta has a partly filled d or f shell, its levels are less sure, since r²SCAN misplaces such a shell.", "These further numbers aren't settled. A state at a charge of +1 isn't counted, since this method can't put a further, loosely held electron on the same footing as the trapped first one. If it is counted, then by r²SCAN's own states, at +3, +2 and +1, without the trapped one, (+2/+1) lies 0.12 eV below the conduction-band bottom. A carrier in a wide orbital is counted from its band edge there, and moves with it from r²SCAN to HSE06. The energy of so spread an electron depends on the cell. At its one k-point, the perfect crystal's lowest empty level lies 0.85 eV above the conduction-band bottom.", "At a charge of +2 the electron settles deeply on Ta, whose empty levels r²SCAN may put far too low, so that charge's energy and levels aren't settled. Whether a charge more negative than +2 is stable isn't known, since that turns on an energy that this method can't give.", "These numbers aren't settled, and are only for information. With the Fermi level at the valence-band top, the formation energy came out at −3.54 eV at a charge of +2, 0.07 eV or less at +1 and 3.85 eV or less at 0. A bound isn't a run's energy, but that of the next charge with a weakly bound carrier added. A localised carrier's energy is from an orbital of the distorted cell without it, and moves with its band edge from r²SCAN to HSE06. Counted from the valence-band top, the runs put the level (+3/+2) at 2.40 eV.", "O₂ is taken as no richer than at 1000 K and 1 bar, and all else is at 0 K. With the Fermi level less than 1.98 eV above the valence-band top its energy is below zero, so it would form until it had pushed the Fermi level back. No growth is in equilibrium with so unstable a crystal. ", "The size correction reaches 2.9 eV in the first supercell, so the energy at a charge of +3 is less sure. HSE06 often makes so wide a gap too narrow, by a few tenths of an eV or, in the widest, by over 2 eV, so levels may lie further from one edge or both than is given, and one just inside the true gap may be missed. The edges' error also passes into the formation energies of charged states, and of those with a shallow or localised carrier.", "The chemical potentials rest on energies at 0 K in r²SCAN, by our DFT code, of the elements, the host and any competing phases, each relaxed within its symmetry and searched for lower magnetic states in small cells. Those phases were picked from lists of known and predicted crystals by earlier calculations and learned potentials' estimates, so one may have been missed. Unmeasured cells that seem to be only the host with a little of the guest weren't counted."], "on HSE06": ["Our DFT code then relaxed the perfect cell and four of the defect's structures in HSE06, on the same lattice. The perfect cell's atoms moved by up to 0.01 Å, which gained 0.01 eV, and the defect's structures were given the same moves beforehand. The valence-band top and the gap of 3.87 eV are HSE06's by our DFT code for the crystal's own cell, whose atoms were relaxed likewise, but on a k-mesh and with its symmetry kept. That hardly changed the gap.", "At each structure's end our DFT code searched for a lower electronic state, with the net spin free. The atoms were held in that search, so it can miss a state that is lower only once they have moved. For the states that count it found none more than 0.03 eV lower.", "With r²SCAN, VASP also relaxed the states that are stable or nearly so in a larger supercell, of 160 atoms whose images lie 13.1 Å apart, and corrected them likewise. That changed their energies by −0.13 eV at +3 and −0.10 eV at +2. HSE06 wasn't run in that cell, and its energies at those charges are given the same changes. Any other charge takes the change of the nearest one that was repeated without a trapped carrier. Where its own electron is spread and not trapped, that state takes the change of the one without it.", "As the Fermi level rises through the gap, the defect's charge seems to go from +3 to +2, then +1, then 0. (+3/+2) lies 3.13 eV above the valence-band top and 0.74 eV below the conduction-band bottom. (+2/+1) isn't settled: at a charge of +1, a further electron may well be held like the one before it, but this method can't show by how much. (+1/0) isn't settled: at a charge of +1, a further electron may well be held like the one before it, but this method can't show by how much. It isn't known whether the defect can turn negative.", "Counting from the valence-band top, the study from r²SCAN's energies, in the same gap, has (+3/+2) at 2.40 eV; (+2/+1) not settled; (+1/0) not settled. That study's energy at a charge of +2 isn't plain r²SCAN's, whose self-interaction tends to spread a carrier. The trapped electron's energy is taken from its orbital, as calculated in the same structure without that carrier. Not all of that study's levels are settled.", "At a charge of +3, it has 4 O at 1.86 Å, where Mg had 4 O at 1.97 Å. At a charge of +2, with one unpaired electron and 65% of the atoms' spin on one Ta, it has 4 O at 1.92 to 1.96 Å, where Mg had 4 O at 1.97 Å.", "In HSE06 some of the charge is in a band at a charge of +1, so that state is left out.", "The defect's own relaxation in HSE06 gained 0.05 eV at +3 and 0.04 eV at +2. With self-interaction taken out, the study in r²SCAN traps an electron 1.46 eV from the conduction-band bottom, at a charge of +2. Methods can differ by half an eV or more on such a carrier, even on one structure.", "At a charge of +2 the defect can capture a hole from the valence-band top, which frees 3.13 eV. The atoms then move, by 2.7 amu^½ Å in mass-weighted distance, and give 1.25 eV to phonons, so the emission peaks at 1.88 eV. Of that relaxation, 0.37 eV is the correction for the cell's size, mostly for the ions' polarisation beyond it. The motion and its forces are only those within the cell. By the forces that set off that motion, the phonons' mean energy is 72 meV, and so the Huang–Rhys factor is 17. That makes the band 0.70 eV wide at half its height in the cold, and 0.75 eV at 300 K. The two states' parabolas cross 0.71 eV up, which is the classical barrier to capture without light. Any error in HSE06's gap passes into these energies. Stiff modes rule the phonons' mean energy, so the Huang–Rhys factor is a lower bound. This isn't the light of a transition within Ta's own d or f shells, which wasn't calculated. This hybrid's light, as it's calculated here, wasn't checked against measurement.", "Where Ta has a partly filled d or f shell, its levels are less sure, since its starting structures and spins come from semilocal functionals, and a hybrid too can misplace such a shell.", "These further numbers aren't settled. A state at a charge of +1 isn't counted, since some of the charge is in a band. If it is counted, then by HSE06's own states, at +3, +2 and +1, (+2/+1) lies 0.22 eV below the conduction-band bottom. The energy of so spread an electron depends on the cell. At its one k-point, the perfect crystal's lowest empty level lies 0.88 eV above the conduction-band bottom, and the electron gains up to 0.17 eV by exchange with itself.", "HSE06 often makes so wide a gap too narrow, by a few tenths of an eV or, in the widest, by over 2 eV, so levels may lie further from one edge or both than is given, and one just inside the true gap may be missed."], "on DD-RSH-CAM": ["Our DFT code then relaxed the perfect cell and four of the defect's structures in DD-RSH-CAM, on the same lattice. The perfect cell's atoms moved by up to 0.01 Å, which gained 0.01 eV, and the defect's structures were given the same moves beforehand. The valence-band top and the gap of 5.73 eV are DD-RSH-CAM's by our DFT code for the crystal's own cell, whose atoms were relaxed likewise, but on a k-mesh and with its symmetry kept. That widened the gap by 0.01 eV. DD-RSH-CAM's share of exact exchange falls from 100% at short range to 30% at long range, which is the inverse of the crystal's electronic permittivity, and is half way between at 0.3 Å.", "At each structure's end our DFT code searched for a lower electronic state, with the net spin free. The atoms were held in that search, so it can miss a state that is lower only once they have moved. For the states that count it found none more than 0.03 eV lower.", "With r²SCAN, VASP also relaxed the states that are stable or nearly so in a larger supercell, of 160 atoms whose images lie 13.1 Å apart, and corrected them likewise. That changed their energies by −0.13 eV at +3 and −0.10 eV at +2. DD-RSH-CAM wasn't run in that cell, and its energies at those charges are given the same changes. Any other charge takes the change of the nearest one that was repeated without a trapped carrier. Where its own electron is spread and not trapped, that state takes the change of the one without it.", "As the Fermi level rises through the gap, the defect's charge seems to go from +3 to +2, then +1, then 0. (+3/+2) lies 4.33 eV above the valence-band top and 1.41 eV below the conduction-band bottom. (+2/+1) isn't settled: at a charge of +1, a further electron may well be held like the one before it, but this method can't show by how much. (+1/0) isn't settled: at a charge of +1, a further electron may well be held like the one before it, but this method can't show by how much. It isn't known whether the defect can turn negative.", "Counting from the valence-band top, the study from r²SCAN's energies, in HSE06's gap of 3.9 eV, has (+3/+2) at 2.40 eV; (+2/+1) not settled; (+1/0) not settled. That puts (+3/+2) 1.46 eV below HSE06's conduction-band bottom. That study's energy at a charge of +2 isn't plain r²SCAN's, whose self-interaction tends to spread a carrier. The trapped electron's energy is taken from its orbital, as calculated in the same structure without that carrier. Not all of that study's levels are settled.", "At a charge of +3, it has 4 O at 1.85 Å, where Mg had 4 O at 1.97 Å. At a charge of +2, with one unpaired electron and 73% of the atoms' spin on one Ta, it has 4 O at 1.92 to 1.97 Å, where Mg had 4 O at 1.97 Å.", "The defect's own relaxation in DD-RSH-CAM gained 0.09 eV at +3 and 0.03 eV at +2. With self-interaction taken out, the study in r²SCAN traps an electron 1.46 eV from the conduction-band bottom, at a charge of +2. Methods can differ by half an eV or more on such a carrier, even on one structure.", "At a charge of +2 the defect can capture a hole from the valence-band top, which frees 4.33 eV. The atoms then move, by 2.6 amu^½ Å in mass-weighted distance, and give 1.43 eV to phonons, so the emission peaks at 2.90 eV. Of that relaxation, 0.38 eV is the correction for the cell's size, mostly for the ions' polarisation beyond it. The motion and its forces are only those within the cell. By the forces that set off that motion, the phonons' mean energy is 78 meV, and so the Huang–Rhys factor is 18. That makes the band 0.79 eV wide at half its height in the cold, and 0.83 eV at 300 K. The two states' parabolas cross 1.5 eV up, which is the classical barrier to capture without light. Any error in DD-RSH-CAM's gap passes into these energies. Stiff modes rule the phonons' mean energy, so the Huang–Rhys factor is a lower bound. This isn't the light of a transition within Ta's own d or f shells, which wasn't calculated. This hybrid's light, as it's calculated here, wasn't checked against measurement.", "Where Ta has a partly filled d or f shell, its levels are less sure, since its starting structures and spins come from semilocal functionals, and a hybrid too can misplace such a shell.", "These further numbers aren't settled. A state at a charge of +1 isn't counted, since a carrier is held only weakly or loosely, and a distortion that wasn't calculated might trap it. If it is counted, then by DD-RSH-CAM's own states, at +3, +2 and +1, (+2/+1) lies 0.45 eV below the conduction-band bottom. The energy of so spread an electron depends on the cell. At its one k-point, the perfect crystal's lowest empty level lies 0.90 eV above the conduction-band bottom, and the electron gains up to 0.57 eV by exchange with itself.", "In our tests on oxides of Zn, Cd or main-group metals, DD-RSH-CAM's gap was usually wider than the measured one, in nine of them by 0.7 eV on average. So this gap may be too wide, and levels may lie nearer one edge or both than is given."]}, "run_times": ["HSE06 single point, with a search for lower states, in our DFT code, 2 runs (64 atoms): 105 to 159 s each on 8 vCPUs (AMD EPYC).", "HSE06 relaxation, with a search for lower states, in our DFT code, 5 runs (64 atoms): 133 to 2,278 s each on 8 vCPUs (AMD EPYC, Intel Xeon).", "HSE06 band edges of the host in our DFT code (8 atoms): 12 s on 16 vCPUs (AMD EPYC).", "HSE06 relaxation of the host's own cell in our DFT code (8 atoms): 16 s on 8 vCPUs (AMD EPYC).", "HSE06 band edges of the host in our DFT code (8 atoms): 24 s on 8 vCPUs (AMD EPYC).", "DD-RSH-CAM single point, with a search for lower states, in our DFT code, 2 runs (64 atoms): 138 to 240 s each on 8 vCPUs (AMD EPYC).", "DD-RSH-CAM relaxation, with a search for lower states, in our DFT code, 5 runs (64 atoms): 191 to 2,974 s each on 8 vCPUs (AMD EPYC, Intel Xeon).", "DD-RSH-CAM band edges of the host in our DFT code (8 atoms): 14 s on 16 vCPUs (AMD EPYC).", "DD-RSH-CAM relaxation of the host's own cell in our DFT code (8 atoms): 81 s on 8 vCPUs (Intel Xeon).", "DD-RSH-CAM band edges of the host in our DFT code (8 atoms): 54 s on 8 vCPUs (Intel Xeon).", "HSE06 single point of a reference in our DFT code, 2 runs (1 to 2 atoms): 24 to 27 s each on 8 vCPUs (AMD EPYC).", "r²SCAN single point, with a search for lower states, in our DFT code, 3 runs (64 atoms): 29 to 46 s each on 8 vCPUs (AMD EPYC, Intel Xeon).", "r²SCAN single point of a reference in our DFT code, 2 runs (1 to 2 atoms): 4 s each on 8 vCPUs (AMD EPYC)."]}